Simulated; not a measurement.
{"formula": "NiCu3", "space_group": "I4/mmm", "property": "vacancy", "of": {"defect": "Cu vacancy", "site": ["Cu", "4d", 0, 0.5, 0.25], "charge": 0}, "method": {"name": "r²SCAN supercell, relaxed in a fixed cell", "program": "dft", "known_error": "In 25 pure metals the vacancy's energy was 0.3 eV from the measured one on average and up to 1.1 eV off; no alloy or metallic compound was checked, and of magnetic compounds only two oxides, whose O vacancies were 0.3 and 0.9 eV too high."}, "notes": ["It is in a supercell of 64 atoms that repeats every 10.0 Å.", "An element's sites are numbered in the order in which the structure lists them."], "caution": "Some of these results are doubtful; see the notes after them.", "values": {"formation_energy_with_its_atom_put_in_its_element_eV": 1.44, "the_same_with_no_atom_moved_eV": 1.49, "element_as": "fcc Cu (space group Fm-3m)", "change_of_net_moment_muB": 0.0}, "structure": {"cell": {"a": 3.573, "c": 6.974}, "sites": [["Ni", "2a", 0, 0, 0], ["Cu", "2b", 0, 0, 0.5], ["Cu", "4d", 0, 0.5, 0.25]], "relaxed_in": "r²SCAN", "starting_structure": "a calculated one from the Alexandria database"}, "ground_state": {"method": "r²SCAN", "program": "dft", "energy_above_hull_meV_per_atom": 30, "magnetic_order": "none"}, "notes_on_the_results": {"notes": ["Of the sites that DFT relaxed, the cheapest is Cu2.", "Relaxing moves the nearest atoms: 4 Ni by 0.01 Å inwards; 8 Cu by 0.04 Å inwards.", "A learned potential (PET-OMat) gave DFT its first guesses, and found no other low minimum by pushing the atoms around this vacancy. Also relaxed: Cu1, 0.07 eV higher (its largest move is Cu's 0.05 Å).", "The crystal lies above a mixture that has elemental Cu, so Cu's chemical potential in it may be above the element's, which would raise the energy by as much."]}, "run_times": {"this_property": ["The learned potential PET-OMat, relaxations of a supercell with a vacancy (63 atoms, 2 defect positions): 17 s on 16 vCPUs (AMD EPYC).", "r²SCAN relaxation in a fixed cell, 3 runs (3×3×3 k-mesh, 4 steps): from 58 s (63 atoms) to 96 s (64 atoms) on 16 vCPUs (Intel Xeon), summing to 3.8 min.", "r²SCAN single point, 9 runs: from 24 s (63 atoms, 3×3×3 k-mesh) to 3.4 min (63 atoms, 3×3×3 k-mesh, spin-polarised) on 16 vCPUs (Intel Xeon), summing to 16 min.", "r²SCAN single point (4 atoms, 432 k-points): 5 s on 4 vCPUs (Intel Xeon).", "Together these used 5.4 vCPU-hours.", "Its runs, timed or not, include those on the perfect crystal, but not any shared ones behind its element's energy."]}}